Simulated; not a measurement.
{"formula": "MgCdSn2As4", "space_group": "I-4", "property": "point defect", "of": {"defect": "Co on Sn's site", "site": ["Sn", "2d", 0, 0.5, 0.75]}, "method": {"name": "HSE06 supercell at one k-point, with the atoms held where r²SCAN+rVV10 left them after a search in PBEsol, and corrected for its size", "program": "VASP 6.6.1, with our DFT code for the band gap and the permittivities, our DFT code for the step to the valence-band top, and pydefect 0.10.1 for the correction", "known_error": "Twelve levels of V to Ni in five semiconductors, none an oxide or halide, lay 0.2 eV too near the valence band on average and up to 0.75. Any check of this hybrid's levels against measurement, here or in the notes, used r²SCAN's step from the supercell's highest filled level to the valence-band top. None was repeated with the hybrid's own step, which is used here. That step is calculated in our DFT code, and is taken to be the same in VASP."}, "notes": ["Charges from +1 to −3 were calculated, in a supercell of 48 atoms whose images lie 11.3 Å apart. There, at one mean-value k-point, away from Γ, VASP relaxed 25 defect structures with PBEsol, and then, with r²SCAN+rVV10, the best at each charge that the defect held. A relaxation stops, often at its first step in the second functional, once it is predicted to gain under 4 meV more in the first or 8 meV in the second, and that gain is counted. One that runs out of steps may have up to 50 meV left. The size correction (after Kumagai and Oba) uses a static permittivity of 13.8 to 14.3 by axis. Of two sites it is on the one that is lowest at a charge of −1, by 0.03 eV in PBEsol. Its other charges were started only there, and on another site its levels may differ.", "Only the nearest neighbours are listed, so longer bonds may be left out."], "caution": "Some of these results are doubtful; see the notes after them.", "values": {"host_band_gap_eV": 0.84, "stable_charges": [0, -1, -2], "transition_levels": [{"charges": "0/-1", "above_valence_band_eV": null, "below_conduction_band_eV": null}, {"charges": "-1/-2", "above_valence_band_eV": 0.56, "below_conduction_band_eV": 0.28}]}, "structure": {"cell": {"a": 6.094, "c": 11.909}, "sites": [["Mg", "2a", 0, 0, 0], ["Cd", "2c", 0, 0.5, 0.25], ["Sn", "2b", 0, 0, 0.5], ["Sn", "2d", 0, 0.5, 0.75], ["As", "8g", 0.2469, 0.2521, 0.8765]], "relaxed_in": "r²SCAN+rVV10", "starting_structure": "a calculated one from the Open Quantum Materials Database"}, "ground_state": {"method": "r²SCAN+rVV10", "program": "our DFT code", "energy_above_hull_meV_per_atom": 0, "magnetic_order": "none"}, "notes_on_the_results": {"notes": ["VASP then ran HSE06 on four of the defect's structures and on the perfect cell, with the atoms held. Those are the states that were stable in r²SCAN or might become so, with any other spin that lay lowest in PBEsol but that neither of the two could hold, and the hybrid hasn't tested any other charge. The valence-band top is the perfect cell's highest level, moved by HSE06's own step from its k-point to the true top, and the gap of 0.8 eV is HSE06's by our DFT code. These values leave out spin–orbit coupling, which narrows the ground state's gap by 0.08 eV. The step from the perfect cell's highest filled level to the valence-band top is 0.24 eV, by two HSE06 runs in our DFT code on r²SCAN+rVV10's structures: the perfect supercell at its one k-point, and the crystal's own cell on a k-mesh. Having only one k-point shifts that level, usually downwards through the exact exchange, and counting the step from it cancels that error.", "A carrier is widely spread in the hybrid. In so small a cell its exchange with itself and the size correction then make its level too deep, so that isn't settled. In our tests such acceptors came out 0.15 to 0.35 eV deeper than measured.", "As the Fermi level rises through the gap, the defect's charge goes from 0 to −1, then −2. (0/−1) isn't settled, and came out 0.14 eV above the valence-band top and 0.71 eV below the conduction-band bottom. (−1/−2) lies 0.56 eV above the valence-band top and 0.28 eV below the conduction-band bottom. No positive state was found to be stable in the gap.", "Counting from the valence-band top, the study from r²SCAN+rVV10's energies, in the same gap, has (+1/0) at 0.11 eV; (0/−1) at 0.41 eV; (−1/−2) at 0.76 eV.", "At a charge of −1, with two unpaired electrons and 85% of the atoms' spin on one Co, it has 4 As at 2.35 Å, where Sn had 4 As at 2.61 Å. At a charge of −2, with three unpaired electrons and 92% of the atoms' spin on one Co, it has 4 As at 2.38 Å, where Sn had 4 As at 2.61 Å. At a charge of 0, with one unpaired electron and 73% of the atoms' spin on one Co, it has 4 As at 2.31 Å, where Sn had 4 As at 2.61 Å.", "At a charge of 0, HSE06 leaves a force of 0.8 eV/Å, net of any in the perfect cell, on an atom, so that state might gain up to some tenths of an eV by relaxing. At a charge of 0 and −1 a carrier has a wide orbital, which in so small a cell gains up to 0.10 eV too much by exchange with itself, so it may be bound that much less.", "Where Co has a partly filled d or f shell, its levels are less sure, since its structures and spins come from semilocal functionals, and a hybrid too can misplace such a shell. That near the conduction-band bottom, and at so high a charge, (−1/−2) may not lie in the gap at all, given the error of the correction for the cell's size.", "In r²SCAN another spin lay about as low at a charge of −1. The hybrid may not have been run with that spin, so such a charge may be more stable than it seems here.", "The remaining notes are on the crystal's structure and ground state.", "At its size, the gap in r²SCAN+rVV10 is typically 20 to 40% too narrow, by our tests, and can be under half the real one."]}, "run_times": {"this_property": ["Our DFT code, r²SCAN single point, 2 runs (8 atoms): 11 s (4×4×4 k-mesh) and 19 s (200 k-points) on 4 vCPUs (AMD EPYC).", "Our DFT code, r²SCAN single point with band energies, 3 runs (8 atoms, 5×5×5 k-mesh): from 12 s (bands at 3 k-points) to 30 s (bands at 97 k-points) on 4 vCPUs (AMD EPYC), summing to 56 s.", "Our DFT code, HSE06 single point (8 atoms, 75 k-points): 43 s on 16 vCPUs (AMD EPYC).", "Our DFT code, r²SCAN DFPT Γ-point phonons, permittivity and Born charges with their ground state (8 atoms, 200 k-points, further k-points of its own for the field's response): 2.8 min on 16 vCPUs (AMD EPYC).", "pydefect, finite-size charge corrections, 31 runs: 2 to 3 s each on 4 vCPUs, summing to 75 s.", "Our DFT code, HSE06 single point of the perfect supercell for the step to the valence-band top (48 atoms, 1 k-point): 24 s on 16 vCPUs (Intel Xeon).", "Our DFT code, HSE06 single point with band edges for the step to the valence-band top (8 atoms, 125 k-points): 23 s on 16 vCPUs (Intel Xeon).", "Its runs, timed or not, include those on the perfect crystal, and the semilocal search for the defect's structures."]}}